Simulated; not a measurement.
{"formula": "Ba5MgAu2", "space_group": "I4/mcm", "property": "plasma frequency and Fermi velocity", "method": {"name": "r²SCAN", "program": "The DFT code and BoltzTraP2 26.3.1", "known_error": "In our tests on 28 metals, its plasma frequencies missed the measured ones by 13% in the median and were mostly too high, most of all in the magnets Fe and FeSn, at 1.7 and 2.6 times the measured."}, "notes": ["BoltzTraP2 interpolated the bands from 219 irreducible k-points. The sums over the Fermi surface are at 300 K, without spin–orbit coupling. The plasma frequency is Drude's, unscreened. All electrons are taken to have one mean free path λ, which isn't calculated. Correlations that make electrons heavier are left out.", "These are the figures of the magnetic order that is given, and can change much with that order.", "The remaining notes are on the crystal's structure and ground state.", "r²SCAN can give a metal moments that are too large, or that the real one lacks, and can choose the wrong order."], "structure": {"cell": {"a": 9.114, "c": 16.385}, "sites": [["Ba", "4c", 0, 0, 0], ["Ba", "16l", 0.1612, 0.6612, 0.1332], ["Mg", "4a", 0, 0, 0.25], ["Au", "8h", 0.364, 0.864, 0]], "relaxed_in": "r²SCAN", "starting_structure": "a calculated one from the Alexandria database"}, "values": {"plasma_frequency_eV": 1.49, "rms_fermi_velocity_1e5_m_per_s": 2.03, "resistivity_times_mean_free_path_1e-16_ohm_m2": 48.6, "lowest_plasma_frequency_eV": 1.4, "highest_plasma_frequency_eV": 1.54, "resistivity_times_mean_free_path_along_best_axis_1e-16_ohm_m2": 46.7, "resistivity_times_mean_free_path_along_worst_axis_1e-16_ohm_m2": 53.2, "spin_polarisation_of_current_percent": 36}, "ground_state": {"method": "r²SCAN", "program": "dft", "energy_above_hull_meV_per_atom": 20, "magnetic_order": "ferromagnetic", "kind_of_order_is_decided_in_this_method": false}, "notes_on_the_results": {"notes": ["The plasma frequency is 1.54 eV in the ab plane and 1.40 along c, with a root mean square of 1.49.", "The resistivity times λ is 46.7 × 10⁻¹⁶ Ω m² in the ab plane and 53.2 along c, with a harmonic mean of 48.6.", "The mean plasma frequency is 1.23 eV for the majority spin and 0.85 eV for the minority spin, which add in squares. In these sums the two spins have 0.57 and 0.32 states per eV and atom, with root-mean-square velocities of 2.08 and 1.92 × 10⁵ m/s. With one relaxation time, the current's spin polarisation is 36%, in favour of the majority spin."]}, "run_times": {"this_property": ["r²SCAN single point with band energies, 7 runs (16 atoms, 147 k-points, spin-polarised): from 31 s (bands at 18 k-points) to 5.6 min (bands at 320 k-points) on 16 vCPUs, summing to 19 min.", "BoltzTraP2, band interpolation and Boltzmann transport, 4 runs (16 atoms, 21 bands): from 3 s (39 irreducible k-points) to 6 s (219 irreducible k-points) on 4 vCPUs (AMD EPYC), summing to 19 s.", "Together these used 5.1 vCPU-hours."]}}